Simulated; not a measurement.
{"formula": "Mo2N", "space_group": "Pmmn", "property": "vacancy", "of": {"defect": "N vacancy", "charge": 0}, "method": {"name": "r²SCAN supercell, relaxed in a fixed cell", "program": "dft", "known_error": "In 25 pure metals the vacancy's energy was 0.3 eV from the measured one on average and up to 1.1 eV off; no alloy or metallic compound was checked, and of magnetic compounds only two oxides, whose O vacancies were 0.3 and 0.9 eV too high."}, "notes": ["It is in a supercell of 72 atoms that repeats every 10.3 Å.", "In the compound the chemical potential of N is at most its element's, and wherever it is lower, the vacancy costs less by as much."], "values": {"formation_energy_with_its_atom_put_in_its_element_eV": 1.69, "the_same_with_no_atom_moved_eV": 2.09, "element_as": "N₂ molecules", "change_of_net_moment_muB": 0.0}, "structure": {"origin_choice": 2, "cell": {"a": 2.882, "b": 4.187, "c": 5.944}, "sites": [["Mo", "2a", 0.25, 0.25, 0.1166], ["Mo", "2a", 0.25, 0.25, 0.6646], ["N", "2b", 0.25, 0.75, 0.6208]], "relaxed_in": "r²SCAN", "starting_structure": "a calculated one from the Open Quantum Materials Database"}, "ground_state": {"method": "r²SCAN", "program": "dft", "energy_above_hull_meV_per_atom": 2, "magnetic_order": "none"}, "notes_on_the_results": {"notes": ["Relaxing moves the nearest atoms: 6 Mo by 0.05 to 0.17 Å inwards.", "A learned potential (PET-OMat) gave DFT its first guess, and found no other low minimum by pushing the atoms around this vacancy."]}, "run_times": {"this_property": ["The learned potential PET-OMat, relaxations of a supercell with a vacancy (71 atoms, 1 defect position): 37 s on 16 vCPUs (AMD EPYC).", "r²SCAN relaxation in a fixed cell, 2 runs (3×3×3 k-mesh): 40 s (72 atoms, 4 steps) and 50 s (71 atoms, 6 steps) on 16 vCPUs (AMD EPYC).", "r²SCAN single point, 4 runs (71 atoms): from 36 s (3×3×3 k-mesh) to 2.5 min (192 k-points) on 16 vCPUs (AMD EPYC), summing to 5.3 min.", "r²SCAN single point, 2 runs (6 atoms): 7 s (324 k-points) and 19 s (2,304 k-points) on 4 vCPUs (AMD EPYC).", "Together these used 2.0 vCPU-hours.", "Its runs, timed or not, include those on the perfect crystal, but not any shared ones behind its element's energy."]}}